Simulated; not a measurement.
{"formula": "ScNi4Al", "space_group": "F-43m", "property": "optical response and colour of a metal", "method": {"name": "r²SCAN", "program": "dft", "known_error": "In our tests on 21 metals, its reflectance near 633 nm missed the measured one by 4 percentage points in the median, but by 19 to 28 in copper, TiN and AuAl₂, and in an earlier test by 38 in VN."}, "notes": ["The spectrum is that of independent particles, without local fields or spin–orbit coupling. The free electrons' damping isn't calculated, but taken as 0.1 eV. The transitions between bands are smeared by 0.1 eV, and their lifetimes, which would smooth peaks and dips, are left out.", "A reflectance is a flat surface's at normal incidence, and the colour is that of its mirror reflection in daylight. They and ε are means over polarisations. The film is free-standing and has that mean ε, and the sunlight is AM1.5G. The sphere is far smaller than the wavelength, and a value for a range is a mean over photon energy. The dip is the lowest clear local minimum from 390 to 750 nm, and its place is only rough.", "The lowest plasmon is taken as the first energy at which ε₁ rises through zero with an ε₂ under 2, or under 5 if that zero is sharp. The strongest peak of energy loss can lie far higher. Over 8 eV ε₁ often grazes zero, so the plasmon can be many eV wide, and another zero could have counted. Its energy hasn't been tested against measurement."], "structure": {"cell": {"a": 6.705}, "sites": [["Sc", "4a", 0, 0, 0], ["Ni", "16e", 0.6241, 0.6241, 0.6241], ["Al", "4c", 0.25, 0.25, 0.25]], "relaxed_in": "r²SCAN", "starting_structure": "a calculated one from the Alexandria database"}, "values": {"unscreened_plasma_energy_of_free_electrons_eV": 3.7, "lowest_plasmon_eV": 12.87, "interband_onset_eV": null, "reflectance_percent": {"450 nm": 50, "550 nm": 51, "633 nm": 57, "650 nm": 59}, "permittivity_at_633_nm": {"ε1": -5.4, "ε2": 14}, "dip_in_reflectance": {"wavelength_nm": 410, "reflectance_percent": 46}, "interband_ε2": {"0.5 eV": 139, "0.75 eV": 47, "1 eV": 50, "1.25 eV": 43, "1.5 eV": 35, "2 eV": 14, "3 eV": 13, "5 eV": 9.8}, "plasmonic_quality_−ε1/ε2_at_633_nm": 0.37, "colour_CIELAB": {"L*": 77, "a*": 3, "b*": 3, "C*": 4}, "sunlight_absorbed_by_an_opaque_piece_percent": 37, "daylight_through_a_10_nm_film_percent": 30, "absorption_of_a_small_sphere_in_water_um2_per_um3": {"400 to 700 nm": 18, "700 to 1350 nm": 3.8}, "mean_interband_ε2_from_800_to_2500_nm": 52}, "ground_state": {"method": "r²SCAN", "program": "dft", "energy_above_hull_meV_per_atom": 32, "magnetic_order": "none"}, "notes_on_the_results": {"notes": ["The mean ε₁ first rises through zero at 0.29 eV, but with an ε₂ of 147 that is too damped to count as a plasmon. The lowest zero that is sharp, or has little loss, is the plasmon at 12.87 eV.", "Up to 8 eV, the mean ε₂ of the transitions between bands has local peaks of 174 at 0.4 eV and 14 at 4.3 eV. It is already over 1 at 0.3 eV, the lowest energy that is looked at, so no onset is given. A clear window, in which it stays under 1 just above the plasmon, is looked for only where the plasmon lies under 5 eV.", "Between 0.5 and 5 eV, a small sphere of it in water absorbs with its most prominent peak at 3.60 eV, where its cross-section for each volume is 43 μm² per μm³ and ε is −1.9 + 8.7i. By 5 eV that cross-section has risen further, to 54. The sphere's plasmon needs ε₁ near −3.5 and a small ε₂."]}, "run_times": {"this_property": ["r²SCAN single point with independent-particle optics (6 atoms, 9×9×9 k-mesh, 94 bands, k·p interpolation between the k-points): 35 s on 4 vCPUs (AMD EPYC)."]}}